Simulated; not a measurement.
{"material": "amorphous Hf₇₇Ti₁₂Si₁₁ oxide", "nominal_atomic_percent": {"Hf": 25.67, "O": 66.67, "Si": 3.67, "Ti": 4.0}, "how_its_cells_were_made": "The learned potential PET-MAD-S 1.6 cooled 6 melts of about 100 atoms (starting temperature 4100 to 4500 K) at 91 to 98 K/ps, with its pressure corrected to DFT's, to 45% of their starting temperature, and then to 300 K in a few ps. VASP, in r²SCAN+rVV10 without spin, then relaxed each glass's atoms and volume at 0 K. Springs kept the hot anions from pairing. So fast a quench leaves more disorder than a real glass has, and the composition may really crystallise or unmix.", "cell": "Number 5 of 6. One cell's values scatter about the glass's.", "atoms_in_the_cell": {"Hf": 26, "O": 68, "Si": 4, "Ti": 4}, "structure": {"method": "A learned potential's quench, last relaxed in r²SCAN+rVV10 by our DFT code.", "cubic_cell_side_angstrom": 10.897, "positions_angstrom": {"Hf": [[4.32, 6.46, 1.12], [0.3, 9.1, 7.24], [3.97, 2.65, 5.53], [8.36, 9.98, 2.59], [1.1, 6.82, 10.05], [4.04, 2.48, 8.75], [5.15, 8.11, 3.73], [2.02, 6.1, 4.67], [7.87, 8.16, 6.79], [9.73, 0.55, 5.02], [10.57, 3.68, 4.19], [9.03, 8.54, 9.97], [7.99, 4.72, 9.82], [9.1, 1.69, 8.3], [4.17, 2.55, 1.54], [0.6, 3.68, 9.29], [5.14, 4.74, 3.65], [8.27, 2.87, 2.17], [5.93, 10.22, 8.49], [5.88, 9.14, 0.7], [10.32, 8.14, 4.29], [3.02, 9.54, 9.1], [8.0, 6.47, 1.68], [10.04, 5.76, 6.86], [5.91, 5.26, 7.43], [1.31, 1.13, 6.69]], "O": [[4.86, 9.01, 9.91], [1.66, 8.08, 8.54], [9.57, 10.67, 9.7], [0.4, 5.58, 8.55], [4.3, 9.69, 4.51], [10.16, 10.08, 3.51], [3.27, 7.51, 5.53], [2.4, 9.54, 0.06], [3.54, 4.6, 5.04], [9.24, 3.89, 8.47], [0.42, 7.34, 6.09], [5.87, 7.61, 5.82], [6.74, 9.86, 6.57], [6.6, 6.43, 3.26], [7.82, 6.07, 7.59], [0.25, 2.45, 7.79], [6.5, 1.94, 1.54], [10.28, 0.23, 7.11], [1.05, 7.39, 3.54], [4.46, 2.79, 3.48], [4.3, 9.14, 7.42], [7.33, 8.72, 8.74], [8.96, 7.94, 2.79], [8.55, 1.77, 6.31], [2.9, 6.58, 10.74], [4.35, 8.41, 1.82], [10.54, 3.19, 2.03], [6.41, 0.07, 10.53], [5.0, 3.45, 7.29], [0.94, 0.53, 0.92], [9.68, 7.91, 8.04], [1.09, 9.96, 5.52], [8.0, 4.53, 0.95], [9.12, 4.32, 5.64], [8.87, 0.78, 1.5], [0.63, 4.92, 0.27], [0.36, 1.95, 5.05], [9.16, 5.21, 3.15], [5.1, 2.41, 10.5], [2.5, 3.37, 9.53], [7.03, 3.84, 3.43], [0.63, 4.9, 5.64], [7.82, 0.09, 4.35], [1.24, 4.73, 3.11], [2.31, 3.16, 1.37], [1.64, 10.56, 8.05], [5.5, 1.45, 5.63], [8.61, 6.57, 10.53], [4.83, 4.57, 1.58], [3.92, 6.41, 3.21], [2.76, 1.05, 5.01], [10.35, 2.3, 10.24], [3.65, 0.62, 1.31], [7.1, 0.94, 8.06], [6.2, 7.07, 0.66], [4.17, 0.46, 8.77], [10.78, 8.13, 10.78], [2.08, 10.01, 2.75], [6.15, 4.73, 9.33], [6.23, 4.92, 5.44], [9.37, 9.26, 5.86], [7.97, 9.07, 0.71], [8.83, 6.85, 5.35], [9.14, 2.24, 3.83], [4.44, 6.51, 7.7], [2.79, 2.33, 7.14], [6.45, 9.31, 2.77], [7.78, 2.42, 10.11]], "Si": [[4.42, 7.73, 6.64], [6.54, 1.66, 10.83], [2.31, 10.6, 1.26], [0.98, 4.04, 1.63]], "Ti": [[7.02, 0.71, 6.01], [2.62, 10.24, 4.42], [10.22, 0.76, 0.23], [7.92, 5.19, 4.56]]}}, "density": {"method": "The volume that VASP's r²SCAN+rVV10 gave after the learned potential's quench.", "known_error": "It was 4% from the measured density (root mean square) in 45 oxide glasses and dense films.", "g_per_cm3": 7.74}, "thermal_conductivity": {"method": "Calculated by the harmonic theory of Allen and Feldman, in r²SCAN+rVV10 without spin, by our plane-wave PAW DFT code. That relaxed the cell's atoms again at its volume, to 0.003 eV/Å, and found its force constants by perturbation theory, at 500 eV and Γ. They were interpolated to 4×4×4 wavevectors, with the long-ranged forces of the Born charges. A mode's diffusivity sums its couplings to the others by the heat flux, and we gave that sum's delta function a Gaussian's standard deviation of 1.1 meV, which is four spacings of the lower half of the modes. The modes have Bose–Einstein statistics, and the structure is frozen at every temperature. Anharmonicity, the long free paths of sound waves, any electrons' heat and a film's interfaces are left out.", "known_error": "It usually reads low, and it failed its check on films. For about 55 bulk oxide glasses at room temperature, it gave a median 0.8 of the measured value, and 0.65 to 1.1 for eight in ten. About a quarter of those were measured as diffusivities, which we multiplied by our own heat capacities. For 19 oxide and nitride films the median was 0.8 too, but that range was 0.5 to 1.6, and it predicted the changes between one laboratory's films no better than assuming none. In–Zn and In–Ga–Zn oxides read 0.45 to 0.75, and no oxide of Hf or Zr could be checked. Other temperatures are nearly unchecked, and the cold values can be much lower still, as Si₃N₄'s was at 100 K.", "cautions": ["Some of these results are doubtful; see the notes after them."], "at_300_k_w_per_m_k": 0.762, "along_x_y_and_z_at_300_k_w_per_m_k": [0.772, 0.765, 0.75], "by_temperature_w_per_m_k": {"100 K": 0.389, "150 K": 0.525, "200 K": 0.629, "250 K": 0.706, "300 K": 0.762, "400 K": 0.835, "500 K": 0.877, "600 K": 0.902}, "notes_on_the_results": {"cautions": ["In this cell, some interpolated modes away from Γ are imaginary, and are left out."]}}, "dielectric_response": {"method": "Perturbation theory in r²SCAN+rVV10 by our DFT code, on a shifted 2×2×2 mesh, with the ions' part from the harmonic modes at Γ. One soft mode can dominate that part in a cell.", "known_error": "These weren't themselves checked against measurements. In 356 oxide cells both constants were a median 2% above those of a method in VASP, whose static constant erred by about 25% against measured oxides. That one was 1.6 to 1.8 times too high for five of nine films with much La or Zr, and only 0.4 to 0.6 of the four highest measured constants, those of Nb₂O₅, SrTa₂O₆, LaLuO₃ and a bismuth borate.", "electronic_dielectric_constant": 4.06, "static_dielectric_constant": 19.6, "mean_born_charges_e": {"Hf": 4.93, "O": -2.36, "Si": 3.67, "Ti": 4.34}}, "run_times": ["r²SCAN+rVV10 relaxation, perturbation theory with a field and Allen–Feldman sums in our DFT code (102 atoms): 897 s on 16 vCPUs (AMD EPYC)."]}